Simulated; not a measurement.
{"formula": "YIn3Se6", "space_group": "P2_1/m", "property": "relaxed structure and formation energy", "method": {"name": "r²SCAN+rVV10", "program": "dft"}, "notes": ["A learned potential took the relaxation's first steps, and DFT finished it. No distortion of lower symmetry was looked for, except any that an order of spins or orbitals brings, so the crystal may be unstable against one.", "The hull is built from a list of measured and predicted phases of these elements, in the same method. Most of those were relaxed by a learned potential and then loosely by DFT, which in a few left the potential's cell as it was.", "In our tests the cohesive energies of 22 transition metals missed by 0.4 eV per atom on average, and a compound carries its elements' errors in proportion.", "A label such as In1 counts that element's sites, in the structure's order.", "The formation energy is relative to hcp Y (ferromagnetic in r²SCAN+rVV10, unlike the real metal; the moments lower that metal by about 40 meV per Y atom), fcc In and trigonal Se.", "Our list of phases has no other structure of this formula, so none was compared."], "caution": "Some of these results are doubtful; see the notes after them.", "structure": {"cell": {"a": 11.321, "b": 4.01, "c": 11.721, "beta": 112.03}, "sites": [["Y", "2e", 0.2029, 0.25, 0.0496], ["In", "2e", 0.3339, 0.25, 0.4393], ["In", "2e", 0.5966, 0.25, 0.1698], ["In", "2e", 0.9779, 0.25, 0.7046], ["Se", "2e", 0.1057, 0.25, 0.4561], ["Se", "2e", 0.237, 0.25, 0.7974], ["Se", "2e", 0.5608, 0.25, 0.3949], ["Se", "2e", 0.5906, 0.25, 0.93], ["Se", "2e", 0.759, 0.25, 0.7464], ["Se", "2e", 0.9654, 0.25, 0.1012]], "relaxed_in": "r²SCAN+rVV10", "before_relaxation": {"source": "a calculated one from the Alexandria database", "space_group": "P2_1/m", "cell": {"a": 11.422, "b": 4.075, "c": 11.9, "beta": 111.66}, "sites": [["Y", "2e", 0.202, 0.25, 0.0491], ["In", "2e", 0.3343, 0.25, 0.4383], ["In", "2e", 0.5963, 0.25, 0.1684], ["In", "2e", 0.9771, 0.25, 0.7059], ["Se", "2e", 0.1044, 0.25, 0.4537], ["Se", "2e", 0.2367, 0.25, 0.8018], ["Se", "2e", 0.5619, 0.25, 0.3964], ["Se", "2e", 0.5918, 0.25, 0.9306], ["Se", "2e", 0.76, 0.25, 0.7495], ["Se", "2e", 0.9646, 0.25, 0.0987]]}}, "values": {"formation_energy_eV_per_atom": -1.027, "energy_above_hull_meV_per_atom": 26, "cohesive_energy_eV_per_atom": 3.88, "band_gap_eV": 0.72, "gap_is_direct": false, "least_direct_gap_eV": 0.97, "density_g_per_cm3": 6.11, "volume_Å3_per_atom": 24.66, "magnetic_order": "none", "dimensions_of_bonding": 3, "is_polar": false, "nearest_neighbours_Å": {"In–Se": 2.66, "Y–Se": 2.87}, "neighbours": {"Y": "8 Se at 2.87 to 3.12 Å", "In1, In2 and In3": "6 Se at 2.66 to 2.92 Å [InSe₆ octahedron, angles 78 to 109°]", "Se1": "3 In (1 at 2.66 and 2 at 2.67 Å)", "Se2": "3 In (2 at 2.68 and 1 at 2.72 Å) and 1 Y at 3.12 Å", "Se3": "4 In (2 at 2.74, 1 at 2.81 and 1 at 2.82 Å)", "Se4 and Se5": "3 In at 2.70 to 2.85 Å and 2 Y at 3.02 Å", "Se6": "3 Y (2 at 2.87 and 1 at 2.97 Å) and 2 In at 2.92 Å"}, "shortest_distances_of_other_pairs_Å": {"In–In": 3.85, "Y–In": 3.89}, "lowest_mixture_of_other_formulas": [{"formula": "In2Se3", "space_group": "I4_1/amd", "share_of_atoms": 0.75, "formation_energy_eV_per_atom": -0.674, "structure_is_by_analogy": true}, {"formula": "Y2Se3", "space_group": "Fddd", "share_of_atoms": 0.25, "formation_energy_eV_per_atom": -2.192, "structure_is_from": "the Materials Project"}], "energy_above_that_mixture_meV_per_atom": 26}, "notes_on_the_results": {"notes": ["Through its 8 Se, Y shares faces with 2 Y and 1 In, edges with 2 Y and 6 In, and corners with 6 In. Through its 6 Se, In1 shares edges with 1 Y and 6 In, and corners with 2 Y and 3 In (In–Se–In 119 to 130°). Through its 6 Se, In2 shares edges with 3 Y and 4 In, and corners with 2 Y and 5 In (In–Se–In 119 to 131°). Through its 6 Se, In3 shares a face with 1 Y, edges with 2 Y and 4 In, and corners with 2 Y and 2 In (In–Se–In 131°).", "No moments survive from a start with parallel spins.", "The band gap is indirect, from a point near k = (0.47, 0.19, 0.01) to Γ. The least direct gap lies at Γ. Here k is in the reciprocal axes of the conventional cell.", "At its size, the gap in r²SCAN+rVV10 is typically 20 to 40% too narrow, by our tests, and can be under half the real one."], "on_the_method": {"known_error": "On compounds with a large volume per atom in our tests, it missed measured formation enthalpies by 0.06 eV per atom and volumes by 1.7% on average. Its competing phases and elements may have used any of our builds. Put on one zero, their energies agreed within 0.13 meV per atom in nine of ten, but about one magnetic run in fifty ended in another state."}}, "run_times": {"relaxation_and_ground_state": ["The learned potential PET-MAD, first guess at the structure, which DFT may not use (20 atoms): 11 s on 4 vCPUs (AMD EPYC).", "r²SCAN+rVV10 single point, 3 runs (20 atoms): from 9 s (18 k-points, spin-polarised) to 19 s (128 k-points) on 16 vCPUs (AMD EPYC), summing to 40 s.", "r²SCAN+rVV10 relaxation (20 atoms, 48 k-points, 6 steps): 19 s on 16 vCPUs (AMD EPYC).", "r²SCAN+rVV10 single point with band energies, 3 runs (20 atoms, 48 k-points): from 10 s (bands at 20 k-points) to 30 s (bands at 99 k-points) on 16 vCPUs (AMD EPYC), summing to 55 s.", "Together these used 31 vCPU-minutes."]}}